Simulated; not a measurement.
{"series": "Core levels after adsorption of NH2 on TiN(111)", "what_changes": "how the surface is ended", "about": "These values are gathered from the members' own records, and the series may have further members that aren't given here. A pair of members is compared in the methods that have both. The methods disagree on it if two put it in opposite orders, each by more than any stated margin, and it's otherwise too close to tell if one is within that margin. Signs are counted likewise. A percentage is null where the mean size is within the margin. Agreement between methods doesn't show that they're right.", "quantities": [{"quantity": "N 1s binding energy from the Fermi level, in eV", "methods_and_checks": ["Plane-wave PAW DFT in VASP 6.6.1, as the difference of total energies with and without a core hole, corrected on a surface for the hole's periodic images. Each functional takes the same structure, which r²SCAN+rVV10 in our DFT code relaxed, mostly from a learned potential's proposal. Each element's binding energies are tied to one measured line, so the functionals' agreement on their size shows little, and it's their changes between members that test them. The runs have a frozen core, and on our test molecules r²SCAN's 2p shifts of Al, Si, P and S were on average 6 to 7% larger than all-electron PySCF's, by up to 0.6 eV, and some metals' were off by as large a share or more. A small shift whose initial- and final-state parts nearly cancel can be off by a larger one. A member with unlike atoms of an element gives the sort that its note names. Unless the quantity names an element, that atom can be of another element from one member to the next, as the one that binds comes first. Outside metals each face has its own zero, its vacuum level, so a change of binding energy between faces includes that of their potentials, and spectra wouldn't show it as it stands. Members can differ in their site and coverage, and their own records have the known errors."], "members": [{"member": "TiN(111), with a full layer of NH in the places of the next N", "note": "1s of N in NH2, bonded to 2 H, and to Ti of the surface; its own record has a doubt; its sort is unchecked against measurements. With a hole in every cell the work function is under 2 eV, so the species probably draws too many electrons.", "r²SCAN": 398.87, "RPBE": 398.63, "PBEsol": 398.76}, {"member": "TiN(111), with a full layer of O in the places of the next N, and H on one O in three", "note": "1s of N in NH2, bonded to 2 H, and to Ti of the surface; its own record has a doubt; its sort is unchecked against measurements. With a hole in every cell the work function is under 2 eV, so the species probably draws too many electrons.", "r²SCAN": 398.92, "RPBE": 398.74, "PBEsol": 398.82}], "agreement": {"margin": 0.1, "all methods": {"on_each_member's_sign": {"agree": 2, "disagree": 0}, "on_each_pair's_order": {"agree": 0, "disagree": 0, "too_close_to_tell": 1}}, "RPBE against r²SCAN": {"on_each_member's_sign": {"agree": 2, "disagree": 0}, "on_each_pair's_order": {"agree": 0, "disagree": 0, "too_close_to_tell": 1}, "mean_difference": -0.21, "mean_absolute_difference_as_percent_of_the_mean_size": 0.1, "mean_absolute_difference_in_changes_between_members_as_percent_of_their_mean_size": null}, "PBEsol against r²SCAN": {"on_each_member's_sign": {"agree": 2, "disagree": 0}, "on_each_pair's_order": {"agree": 0, "disagree": 0, "too_close_to_tell": 1}, "mean_difference": -0.105, "mean_absolute_difference_as_percent_of_the_mean_size": 0.0, "mean_absolute_difference_in_changes_between_members_as_percent_of_their_mean_size": null}}}, {"quantity": "shift from the substrate's own line, of a surface atom that the species has changed, in eV", "methods_and_checks": ["Plane-wave PAW DFT in VASP 6.6.1, as the difference of total energies with and without a core hole, corrected on a surface for the hole's periodic images. Each functional takes the same structure, which r²SCAN+rVV10 in our DFT code relaxed, mostly from a learned potential's proposal. Each element's binding energies are tied to one measured line, so the functionals' agreement on their size shows little, and it's their changes between members that test them. The runs have a frozen core, and on our test molecules r²SCAN's 2p shifts of Al, Si, P and S were on average 6 to 7% larger than all-electron PySCF's, by up to 0.6 eV, and some metals' were off by as large a share or more. A small shift whose initial- and final-state parts nearly cancel can be off by a larger one. A member with unlike atoms of an element gives the sort that its note names. Unless the quantity names an element, that atom can be of another element from one member to the next, as the one that binds comes first. Outside metals each face has its own zero, its vacuum level, so a change of binding energy between faces includes that of their potentials, and spectra wouldn't show it as it stands. Members can differ in their site and coverage, and their own records have the known errors."], "members": [{"member": "TiN(111), with a full layer of NH in the places of the next N", "note": "2p3/2 of surface Ti bonded to 3 N, and to N of the species; its sort is unchecked against measurements", "r²SCAN": 0.86, "RPBE": 0.71, "PBEsol": 0.65}, {"member": "TiN(111), with a full layer of O in the places of the next N, and H on one O in three", "note": "2p3/2 of surface Ti bonded to 3 O, and to N of the species; its sort is unchecked against measurements", "r²SCAN": 1.15, "RPBE": 1.03, "PBEsol": 1.01}], "agreement": {"margin": 0.1, "all methods": {"on_each_member's_sign": {"agree": 2, "disagree": 0}, "on_each_pair's_order": {"agree": 1, "disagree": 0}}, "RPBE against r²SCAN": {"on_each_member's_sign": {"agree": 2, "disagree": 0}, "on_each_pair's_order": {"agree": 1, "disagree": 0}, "mean_difference": -0.135, "mean_absolute_difference_as_percent_of_the_mean_size": 13.4, "mean_absolute_difference_in_changes_between_members_as_percent_of_their_mean_size": 10.3}, "PBEsol against r²SCAN": {"on_each_member's_sign": {"agree": 2, "disagree": 0}, "on_each_pair's_order": {"agree": 1, "disagree": 0}, "mean_difference": -0.175, "mean_absolute_difference_as_percent_of_the_mean_size": 17.4, "mean_absolute_difference_in_changes_between_members_as_percent_of_their_mean_size": 24.1}}}]}